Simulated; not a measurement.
{"formula": "SnO2", "space_group": "P4_2/mnm", "property": "a dopant's or impurity's charge states, levels and formation energy", "of": {"defect": "Mn on Sn's site"}, "series": ["Guests on Sn's site in SnO2 (P4_2/mnm)", "Mn on Sn's site in different crystals"], "results": {"r²SCAN": {"method": {"name": "r²SCAN supercell at one k-point, searched from several starting structures in PBEsol, corrected for its size, and set against HSE06's band edges, with the energies of the states that are stable or nearly so from a larger supercell of 144 atoms", "program": "VASP 6.6.1 for the supercells and the alignment of the band edges, and our DFT code for the host's permittivities, gap in HSE06 and competing phases, with our own scripts for the search, the relaxations and the size correction", "known_error": "As it's run here, against 45 measured levels of 3d metals on a site (19 in Si or Ge), this method was 0.21 eV off on average, or 17% of the gap (101% at worst), and mostly too high, where guessing mid-gap is 24% off. Any that it didn't find in the gap (8) count as at its edge. That missed our pass mark, since it often mistook the change from one guest to another. As it's run here, 30 levels of 3d metals were 0.19 eV from measured ones on average, or 22% of their mean depth, and mostly too high. Any that it didn't find in the gap (1) count as at its edge. The tests of the method as it's run here weren't blind: the calculation, and our rules for which values count, were refined after results on those cases had been seen, though nothing was fitted to them. With earlier builds and no larger supercell, a blind test passed our mark on 28 levels of Ti to Cu, nearly all in tetrahedral semiconductors, whose depths were 0.18 eV from measured ones on average (21% of the mean depth), though both in gaps of over 3.5 eV were 0.8 eV too high. Formation energies were checked only for 8 interstitial 3d metals in Si, and were 0.43 eV (16%) from measured ones on average, and mostly too low.", "formation_energies": "They are VASP's, all lowered by 0.02 eV, which is our DFT code's difference from it on single points at a charge of 0, each with its own elements. That is because VASP's PAW files here are lighter."}, "values": {"host_band_gap_in_HSE06_eV": 2.85, "stable_charges": [0], "further_charges_may_be_stable": true, "transition_levels": [], "formation_energy_with_fermi_level_at_valence_band_top_eV": {"+2": 1.44, "+1": 0.82, "0": 0.66, "-1": 3.7}, "formation_energy_with_fermi_level_in_mid_gap_eV": 0.66, "growth_for_these_energies": {"favours_the_defect": "most", "chemical_potentials_from_elements_at_0_K_eV": {"Mn": -4.02, "Sn": -3.41}, "in_equilibrium_with": ["solid MnSnO₄ from our own calculations"]}, "unpaired_electrons": {"0": 3}}, "bader_charges": {"method": "Bader's partition of r²SCAN's density in our DFT code, on VASP's structures and spins, in units of e. They are usually much smaller than formal charges.", "by_the_cell's_charge": {"0": {"guest": 2.06, "atom_that_it_replaces": 2.63, "nearest_neighbours": [{"element": "O", "count": 6, "mean_charge": -1.22, "in_the_perfect_crystal": -1.31}]}}}, "second_code": {"method": "Our DFT code repeated the stable states in r²SCAN as single points on VASP's structures and spins, with its own PAW files and its own energies of the elements. It then searched each for a lower electronic state, with the spin free and the atoms held. The structures, the band edges, any change in a larger supercell and any hydrogen-like estimate are taken from the first calculation, so those aren't checked.", "formation_energy_from_the_elements_in_mid_gap": {"VASP_eV": 0.07, "dft_eV": 0.05}, "search_by_charge": {"0": "It found no state more than 0.05 eV lower."}}}, "HSE06": {"method": {"name": "HSE06 supercell at one k-point, with the atoms relaxed from where r²SCAN left them after a search in PBEsol, and also from where the other hybrid did, and corrected for its size, with r²SCAN's changes of energy in a larger supercell of 144 atoms", "program": "Our DFT code, after the semilocal runs in VASP 6.6.1, with our own scripts for the search, the relaxations and the size correction", "known_error": "As it's run here, against 45 measured levels of 3d metals on a site (19 in Si or Ge), this method was 0.18 eV off on average, or 16% of the gap (101% at worst), where guessing mid-gap is 24% off. Any that it didn't find in the gap (7) count as at its edge. That missed our pass mark, since it often mistook the change from one guest to another. As it's run here, 30 levels of 3d metals were 0.18 eV from measured ones on average, or 21% of their mean depth. Any that it didn't find in the gap (5) count as at its edge. The tests of the method as it's run here weren't blind: the calculation, and our rules for which values count, were refined after results on those cases had been seen, though nothing was fitted to them."}, "values": {"host_band_gap_eV": 2.86, "stable_charges": [1, 0, -1], "transition_levels": [{"charges": "+1/0", "above_valence_band_eV": 0.31, "below_conduction_band_eV": 2.55}, {"charges": "0/-1", "above_valence_band_eV": 2.34, "below_conduction_band_eV": 0.52}], "capture_of_a_carrier": {"charge_before": -1, "captures": "hole", "zero_phonon_line_eV": 2.34, "relaxation_energy_eV": 1.04, "mean_phonon_energy_meV": 68, "huang_rhys_factor": 15.3, "classical_barrier_to_nonradiative_capture_eV": 0.41, "emission_peak_if_radiative_eV": 1.3, "emission_width_at_300_K_eV": 0.67}}}, "DD-RSH-CAM": {"method": {"name": "DD-RSH-CAM supercell at one k-point, with the atoms relaxed from where r²SCAN left them after a search in PBEsol, and also from where the other hybrid did, and corrected for its size, with r²SCAN's changes of energy in a larger supercell of 144 atoms", "program": "Our DFT code, after the semilocal runs in VASP 6.6.1, with our own scripts for the search, the relaxations and the size correction", "known_error": "As it's run here, against 42 measured levels of 3d metals on a site (19 in Si or Ge), this method was 0.23 eV off on average, or 19% of the gap (89% at worst), where guessing mid-gap is 24% off. Any that it didn't find in the gap (7) count as at its edge. That missed our pass mark, since it often mistook the change from one guest to another. It gave no value for 3 more. As it's run here, 27 levels of 3d metals were 0.44 eV from measured ones on average, or 51% of their mean depth. We count that as a miss. Any that it didn't find in the gap (7) count as at its edge. It gave no value for 3 more, which may be the harder ones. The tests of the method as it's run here weren't blind: the calculation, and our rules for which values count, were refined after results on those cases had been seen, though nothing was fitted to them."}, "values": {"host_band_gap_eV": 4.14, "stable_charges": [2, 1, 0, -1], "transition_levels": [{"charges": "+2/+1", "above_valence_band_eV": 0.89, "below_conduction_band_eV": 3.25}, {"charges": "+1/0", "above_valence_band_eV": 1.52, "below_conduction_band_eV": 2.62}, {"charges": "0/-1", "above_valence_band_eV": 2.39, "below_conduction_band_eV": 1.75}], "capture_of_a_carrier": {"charge_before": -1, "captures": "hole", "zero_phonon_line_eV": 2.39, "relaxation_energy_eV": 0.99, "mean_phonon_energy_meV": 62, "huang_rhys_factor": 16.0, "classical_barrier_to_nonradiative_capture_eV": 0.49, "emission_peak_if_radiative_eV": 1.4, "emission_width_at_300_K_eV": 0.64}}}}, "agreement": "The functionals r²SCAN, HSE06 and DD-RSH-CAM disagree on whether this defect can turn positive (a donor level) or negative (an acceptor level): in r²SCAN it is stable at a charge of 0; in HSE06 at +1, 0 and −1; in DD-RSH-CAM at +2, +1, 0 and −1. A level counts here however deep it is, and needn't dope the crystal. Further charges may be stable in r²SCAN. Of the levels that can be compared, (+1/0) differs most: HSE06 and DD-RSH-CAM put it 11% and 37% of the way up their gaps, and differ by 26% of the gap. These results aren't independent: the hybrids start from r²SCAN's structures and spins, or from each other's, and try no other charge, and r²SCAN takes HSE06's band edges. At a charge of +2 their spins differ, with a net moment of 5 μB in r²SCAN, 3 μB in HSE06 and 1 μB in DD-RSH-CAM.", "formation_energy_from_the_elements_in_mid_gap": {"about": "The guest comes from its element at 0 K, and any atom that it replaces returns to its own, so no compound limits their chemical potentials. The Fermi level is in the middle of HSE06's gap, and each method has its own lowest charge there. The elements have r²SCAN's structures and magnetic orders in each method, but for weak moments and moves worth under 0.05 eV, and any change that r²SCAN found in a larger supercell is added in each. Unless it's noted otherwise, the r²SCAN and rev-vdW-DF2 values are VASP's, shifted by our DFT code's difference from it on single points in r²SCAN. The HSE06 value comes from the same code and supercells as its levels, with no dispersion forces. The rev-vdW-DF2 value comes from single points in VASP on r²SCAN's structures and spins, at each charge within 0.5 eV of the lowest in r²SCAN. HSE06's and rev-vdW-DF2's formation energies haven't been checked against measurements. HSE06's value rests on elemental Mn, and a hybrid is poorly suited to a magnetic metal.", "r²SCAN": {"program": "VASP, shifted towards our DFT code", "charge": 0, "energy_eV": 0.05}, "HSE06": {"program": "our DFT code", "charge": 0, "energy_eV": 0.32, "by_charge_with_fermi_level_at_valence_band_top_eV": {"+1": 0.01, "0": 0.32, "−1": 2.66}}, "rev-vdW-DF2": {"program": "VASP, shifted towards our DFT code", "charge": 0, "energy_eV": 0.05}, "agreement": {"on_the_sign": "too near zero to tell", "spread_eV": 0.27, "spread_as_percent_of_the_mean_size": 193}}, "explaining_quantities": {"about": "These are for the first supercell, and the charges that came out stable, except those whose energy is only an estimate. Each functional relaxes from the last one's structure, and stops once it's predicted to gain under 8 meV more (16 in r²SCAN, after its first step), so distances may be a few hundredths of an Å off its own minimum, or still the last one's. One k-point can split bonds that should be equal, by as much as 6% for a soft centre in a narrow gap, and so a splitting of that size doesn't show a real distortion. A guest's move off its site may be false too. Orbitals are Kohn–Sham ones at the supercell's one k-point, which misses the band edges, and count from that functional's own valence-band top with no correction for the cell's charge, so they aren't transition levels. The nearest atoms needn't all be bonded.", "host_band_edges_on_r²SCAN's_structure_with_the_mean_potentials_aligned": {"r²SCAN": {"valence_band_top_eV": 0.0, "conduction_band_bottom_eV": 1.8}, "HSE06": {"valence_band_top_eV": -0.92, "conduction_band_bottom_eV": 1.93}}, "host_static_permittivity_in_r²SCAN_principal_values": [9.6, 12.0, 12.0], "r²SCAN": {"moments_and_shares": "within VASP's atomic spheres", "nearest_atoms_of_the_replaced_atom_Å": {"O": [2.06, 2.06, 2.07, 2.07, 2.07, 2.07]}, "by_charge": {"0": {"no_atom_moved_in_this_functional": true, "nearest_atoms_Å": {"O": [1.93, 1.93, 1.93, 1.93, 1.94, 1.95]}, "guest_off_its_site_Å": 0.0, "largest_move_of_a_host_atom_Å": 0.14, "the_cell's_moment_μB": 3, "moment_on_the_guest_μB": 2.88, "highest_filled_orbital": {"eV": -0.04, "percent_on_the_guest": 0}, "lowest_empty_orbital": {"eV": 2.32, "percent_on_the_guest": 55}}}}, "HSE06": {"moments_and_shares": "Hirshfeld's and Voronoi's, in our DFT code", "nearest_atoms_of_the_replaced_atom_Å": {"O": [2.06, 2.06, 2.06, 2.06, 2.06, 2.06]}, "by_charge": {"+1": {"nearest_atoms_Å": {"O": [1.84, 1.93, 1.93, 1.93, 1.93, 2.05]}, "guest_off_its_site_Å": 0.15, "largest_move_of_a_host_atom_Å": 0.17, "the_cell's_moment_μB": 4, "moment_on_the_guest_μB": 2.87, "highest_filled_orbital": {"eV": -0.19, "percent_on_the_guest": 0}, "lowest_empty_orbital": {"eV": 1.48, "percent_on_the_guest": 1}}, "0": {"nearest_atoms_Å": {"O": [1.94, 1.94, 1.94, 1.94, 1.95, 1.96]}, "guest_off_its_site_Å": 0.0, "largest_move_of_a_host_atom_Å": 0.13, "the_cell's_moment_μB": 3, "moment_on_the_guest_μB": 2.95, "highest_filled_orbital": {"eV": -0.04, "percent_on_the_guest": 0}, "lowest_empty_orbital": {"eV": 3.43, "percent_on_the_guest": 49}}, "-1": {"nearest_atoms_Å": {"O": [1.95, 1.95, 2.07, 2.07, 2.09, 2.09]}, "guest_off_its_site_Å": 0.0, "largest_move_of_a_host_atom_Å": 0.11, "the_cell's_moment_μB": 4, "moment_on_the_guest_μB": 3.72, "highest_filled_orbital": {"eV": 1.21, "percent_on_the_guest": 40}, "lowest_empty_orbital": {"eV": 3.98, "percent_on_the_guest": 8}}}}, "DD-RSH-CAM": {"moments_and_shares": "Hirshfeld's and Voronoi's, in our DFT code", "nearest_atoms_of_the_replaced_atom_Å": {"O": [2.06, 2.06, 2.06, 2.06, 2.07, 2.07]}, "by_charge": {"+2": {"nearest_atoms_Å": {"O": [1.91, 1.91, 1.92, 1.92, 1.93, 1.93]}, "guest_off_its_site_Å": 0.0, "largest_move_of_a_host_atom_Å": 0.17, "the_cell's_moment_μB": 1, "moment_on_the_guest_μB": 3.16, "highest_filled_orbital": {"eV": -0.16, "percent_on_the_guest": 0}, "lowest_empty_orbital": {"eV": 3.46, "percent_on_the_guest": 1}}, "+1": {"nearest_atoms_Å": {"O": [1.84, 1.93, 1.93, 1.93, 1.93, 2.06]}, "guest_off_its_site_Å": 0.16, "largest_move_of_a_host_atom_Å": 0.17, "the_cell's_moment_μB": 4, "moment_on_the_guest_μB": 3.14, "highest_filled_orbital": {"eV": -0.18, "percent_on_the_guest": 0}, "lowest_empty_orbital": {"eV": 3.91, "percent_on_the_guest": 3}}, "0": {"nearest_atoms_Å": {"O": [1.94, 1.94, 1.94, 1.94, 1.96, 1.96]}, "guest_off_its_site_Å": 0.0, "largest_move_of_a_host_atom_Å": 0.12, "the_cell's_moment_μB": 3, "moment_on_the_guest_μB": 3.21, "highest_filled_orbital": {"eV": -0.04, "percent_on_the_guest": 0}, "lowest_empty_orbital": {"eV": 4.69, "percent_on_the_guest": 47}}, "-1": {"nearest_atoms_Å": {"O": [1.96, 1.96, 2.09, 2.09, 2.11, 2.11]}, "guest_off_its_site_Å": 0.0, "largest_move_of_a_host_atom_Å": 0.11, "the_cell's_moment_μB": 4, "moment_on_the_guest_μB": 3.81, "highest_filled_orbital": {"eV": 0.63, "percent_on_the_guest": 20}, "lowest_empty_orbital": {"eV": 5.35, "percent_on_the_guest": 0}}}}}, "structure": {"host": {"relaxed_in": "r²SCAN", "relaxed_by": "our DFT code", "cell": {"a": 4.759, "c": 3.201}, "sites": [["Sn", "2a", 0, 0, 0], ["O", "4f", 0.3059, 0.3059, 0]], "starting_structure": "a measured one from the Crystallography Open Database"}, "defect_in_r²SCAN": {"supercell_vectors_Å": [[9.519, 0.0, 0.0], [0.0, 9.519, 0.0], [0.0, 0.0, 9.603]], "the_16_nearest_atoms_from_the_guest_by_charge_Å": {"0": [["O", -0.88, 0.88, 1.48], ["O", 0.88, -0.88, 1.48], ["O", 0.88, -0.88, -1.48], ["O", -0.88, 0.88, -1.48], ["O", 1.37, 1.38, 0.0], ["O", -1.38, -1.38, 0.0], ["Sn", 0.0, 0.0, -3.16], ["Sn", 0.0, 0.0, 3.17], ["O", -1.47, 3.33, 0.0], ["O", 1.47, -3.33, 0.0], ["O", 3.33, -1.47, 0.0], ["O", -3.33, 1.47, 0.0], ["Sn", 2.34, 2.34, 1.59], ["Sn", -2.34, -2.34, 1.59], ["Sn", 2.34, 2.34, -1.59], ["Sn", -2.34, -2.34, -1.59]]}}}, "notes": {"on all the methods": ["Charges from +3 to −1 were calculated, in a supercell of 72 atoms whose images lie 9.5 Å apart. There, at one mean-value k-point, away from Γ, VASP relaxed 47 defect structures with PBEsol, and then, with r²SCAN, the best at each charge that the defect held. A relaxation stops, often at its first step in the second functional, once it is predicted to gain under 4 meV more in the first or 8 meV in the second (16 after its first step), and that gain is counted. One that runs out of steps may have up to 50 meV left. The size correction (after Kumagai and Oba) uses a static permittivity of 9.6 to 12.0 by axis. Of the structures in PBEsol, 20 began from random distortions, at charges of +1, 0 and −1. Where PBEsol left other forms near the best there, the lowest few were relaxed in r²SCAN too. That stage found no clearly lower state that is counted.", "Only the nearest neighbours are listed, so longer bonds may be left out.", "Every value leaves out spin–orbit coupling, which in r²SCAN hardly changes the host's gap.", "The host was relaxed with its symmetry kept. On a coarser k-mesh that both codes took, VASP's gap with the supercell's PAW files differs from our DFT code's in HSE06 by −0.016 eV (−0.5%), and in DD-RSH-CAM by −0.038 eV (−0.9%).", "DD-RSH-CAM's share of exact exchange comes from the electronic permittivity in r²SCAN, and wasn't made self-consistent. Fitted to the screening in the random-phase approximation on r²SCAN's bands, its inverse range is 1.46 Å⁻¹.", "The search can still miss a lower structure. In 91 settled defects of a random sample, twelve further random starting structures at each charge that they held lowered the least energy at some Fermi level by over 0.1 eV in 11, in r²SCAN's first supercell. The median of those falls was 0.4 eV (17% of the gap), and the largest 1.9 eV. Counting unstable charges too, 27 of 424 states fell by over 0.1 eV. This record's values include no such further random structures.", "To scale any error here, 0.1 eV is 3.5% of this crystal's gap in HSE06. The tests and other runs of ours that the methods' notes cite mostly used earlier builds of the programs."], "on r²SCAN": ["Aligned by the mean electrostatic potential, HSE06's valence-band top lies 0.92 eV below r²SCAN's, and its conduction-band bottom 0.13 eV above r²SCAN's, whose gap is 1.80 eV with the supercell's settings. Unless it is said below, a deep level stays put while those edges move, so its depth changes by that edge's shift.", "With r²SCAN, VASP also relaxed the states that are stable or nearly so in a larger supercell, of 144 atoms whose images lie 13.5 Å apart, and corrected them likewise. That changed their energies by −0.02 eV at +1, −0.02 eV at 0 and −0.01 eV at −1. The results include those changes, while the structures are the first cell's. Any other charge takes the change of the nearest one that was repeated. Counting from the valence-band top, the first cell alone gave no level in the gap.", "The defect is neutral at every Fermi level, with no level in the gap. No positive state was found to be stable in the gap (though the crossing (+1/0) lies only 0.16 eV inside the valence band). No negative state was found to be stable in the gap (though the crossing (0/−1) lies only 0.19 eV inside the conduction band).", "At a charge of 0, with three unpaired electrons and 97% of the atoms' spin on one Mn, it has 6 O at 1.94 Å, where Sn had 6 O at 2.06 Å.", "Where Mn has a partly filled d or f shell, its levels are less sure, since r²SCAN misplaces such a shell. At a charge of +1 the defect misses being stable only because an empty level with a wide orbital is taken to move with the valence-band top. If that level is really the defect's own, the defect may turn positive in the gap after all.", "O₂ is taken as no richer than at 1000 K and 1 bar, and all else is at 0 K.", "At a charge of +2 and +1, where it isn't stable, the last carriers may be the band's own, which only so small a cell holds near the defect. HSE06 often makes so wide a gap too narrow, by a few tenths of an eV or, in the widest, by over 2 eV, so levels may lie further from one edge or both than is given, and one just inside the true gap may be missed. The edges' error also passes into the formation energies of charged states, and of those with a shallow or localised carrier.", "The chemical potentials rest on energies at 0 K in r²SCAN, by our DFT code, of the elements, the host and any competing phases, each relaxed within its symmetry and searched for lower magnetic states in small cells. Those phases were picked from lists of known and predicted crystals by earlier calculations and learned potentials' estimates, so one may have been missed. Unmeasured cells that seem to be only the host with a little of the guest weren't counted.", "The formation energy depends only on the difference between the two chemical potentials, and other pairs may give the same.", "The potentials depend on a compound of which our lists have no measured structure. If it isn't really so stable, the defect would usually cost less."], "on HSE06": ["Our DFT code then relaxed the perfect cell and six of the defect's structures in HSE06, on the same lattice. The perfect cell's atoms hardly moved. The valence-band top and the gap of 2.86 eV are HSE06's by our DFT code for the crystal's own cell, whose atoms were relaxed likewise, but on a k-mesh and with its symmetry kept. That widened the gap by 0.01 eV.", "At each structure's end our DFT code searched for a lower electronic state, with the net spin free. The atoms were held in that search, so it can miss a state that is lower only once they have moved. At a charge of +2 the state that counts is that search's, with three unpaired electrons, and lies 0.04 eV below the state with five unpaired electrons from which the search began, which is part of its gain on relaxing.", "At a charge of +2 the defect was also relaxed from the structure and spin that it has in DD-RSH-CAM, which gave no clearly lower state that it holds tightly. At a charge of +1 the defect was also relaxed from the structure and spin that it has in DD-RSH-CAM, which gave the state that counts, whose gain on relaxing is from there.", "With r²SCAN, VASP also relaxed the states that are stable or nearly so in a larger supercell, of 144 atoms whose images lie 13.5 Å apart, and corrected them likewise. That changed their energies by −0.02 eV at +1, −0.02 eV at 0 and −0.01 eV at −1. HSE06 wasn't run in that cell, and its energies at those charges are given the same changes. Any other charge takes the change of the nearest one that was repeated.", "As the Fermi level rises through the gap, the defect's charge goes from +1 to 0, then −1. (+1/0) lies 0.31 eV above the valence-band top and 2.55 eV below the conduction-band bottom. (0/−1) lies 2.34 eV above the valence-band top and 0.52 eV below the conduction-band bottom.", "Counting from the valence-band top, the study from r²SCAN's energies, in HSE06's gap of 2.85 eV on r²SCAN's structure, has no level in the gap.", "At a charge of +1, with four unpaired electrons and 71% of the atoms' spin on one Mn, it has 6 O at 1.84 to 2.05 Å, where Sn had 6 O at 2.06 Å. At a charge of 0, with three unpaired electrons and 97% of the atoms' spin on one Mn, it has 6 O at 1.94 Å, where Sn had 6 O at 2.06 Å. At a charge of −1, with four unpaired electrons and 93% of the atoms' spin on one Mn, it has 6 O at 1.95 to 2.09 Å, where Sn had 6 O at 2.06 Å.", "The defect's own relaxation in HSE06 gained 0.49 eV at +2, 0.01 eV at +1, 0.01 eV at 0 and 0.01 eV at −1.", "At a charge of −1 the defect can capture a hole from the valence-band top, which frees 2.34 eV. The atoms then move, by 1.6 amu^½ Å in mass-weighted distance, and give 1.04 eV to phonons, so the emission peaks at 1.30 eV. Of that relaxation, 0.28 eV is the correction for the cell's size, mostly for the ions' polarisation beyond it. The motion and its forces are only those within the cell. By the forces that set off that motion, the phonons' mean energy is 68 meV, and so the Huang–Rhys factor is 15. That makes the band 0.63 eV wide at half its height in the cold, and 0.67 eV at 300 K. The two states' parabolas cross 0.41 eV up, which is the classical barrier to capture without light. Any error in HSE06's gap passes into these energies. Stiff modes rule the phonons' mean energy, so the Huang–Rhys factor is a lower bound. This isn't the light of a transition within Mn's own d or f shells, which wasn't calculated. This hybrid's light, as it's calculated here, wasn't checked against measurement.", "Where Mn has a partly filled d or f shell, its levels are less sure, since its starting structures and spins come from semilocal functionals, and a hybrid too can misplace such a shell.", "In the study in r²SCAN, the last hole at a charge of +1 is bound hardly more deeply, if at all, than one that traps itself in the perfect crystal, which gains 0.19 eV with its self-interaction avoided. So it may belong or pass to the host, and that charge may not be stable. HSE06 often makes so wide a gap too narrow, by a few tenths of an eV or, in the widest, by over 2 eV, so levels may lie further from one edge or both than is given, and one just inside the true gap may be missed.", "The search can miss holes that are trapped on separate anions, and the hybrid was given a further start for them only where its notes say so, on one choice of atoms. So a state with several holes may lie lower than any here, by some tenths of an eV or more, which would move or add levels on the valence band's side."], "on DD-RSH-CAM": ["Our DFT code then relaxed the perfect cell and six of the defect's structures in DD-RSH-CAM, on the same lattice. The perfect cell's atoms moved by up to 0.01 Å, which gained 0.02 eV, and the defect's structures were given the same moves beforehand. The valence-band top and the gap of 4.14 eV are DD-RSH-CAM's by our DFT code for the crystal's own cell, whose atoms were relaxed likewise, but on a k-mesh and with its symmetry kept. That widened the gap by 0.02 eV. DD-RSH-CAM's share of exact exchange falls from 100% at short range to 24% at long range, which is the inverse of the crystal's electronic permittivity, and is half way between at 0.3 Å.", "At each structure's end our DFT code searched for a lower electronic state, with the net spin free. The atoms were held in that search, so it can miss a state that is lower only once they have moved. At a charge of +2 the state that counts is that search's, with one unpaired electron, and lies 0.16 eV below the state with five unpaired electrons from which the search began, which is part of its gain on relaxing.", "At a charge of +2 the defect was also relaxed from the structure and spin that it has in HSE06, which gave no clearly lower state that it holds tightly. At a charge of +1 the defect was also relaxed from the structure and spin that it has in HSE06, which gave no clearly lower state that it holds tightly.", "With r²SCAN, VASP also relaxed the states that are stable or nearly so in a larger supercell, of 144 atoms whose images lie 13.5 Å apart, and corrected them likewise. That changed their energies by −0.02 eV at +1, −0.02 eV at 0 and −0.01 eV at −1. DD-RSH-CAM wasn't run in that cell, and its energies at those charges are given the same changes. Any other charge takes the change of the nearest one that was repeated.", "As the Fermi level rises through the gap, the defect's charge goes from +2 to +1, then 0, then −1. (+2/+1) lies 0.89 eV above the valence-band top and 3.25 eV below the conduction-band bottom. (+1/0) lies 1.52 eV above the valence-band top and 2.62 eV below the conduction-band bottom. (0/−1) lies 2.39 eV above the valence-band top and 1.75 eV below the conduction-band bottom.", "Counting from the valence-band top, the study from r²SCAN's energies, in HSE06's gap of 2.9 eV, has no level in the gap.", "At a charge of +2, with one unpaired electron and 59% of the atoms' spin on one Mn, it has 6 O at 1.92 Å, where Sn had 6 O at 2.06 Å. At a charge of +1, with four unpaired electrons and 74% of the atoms' spin on one Mn, it has 6 O at 1.84 to 2.06 Å, where Sn had 6 O at 2.06 Å. At a charge of 0, with three unpaired electrons and 91% of the atoms' spin on one Mn, it has 6 O at 1.95 Å, where Sn had 6 O at 2.06 Å. At a charge of −1, with four unpaired electrons and 94% of the atoms' spin on one Mn, it has 6 O at 1.96 to 2.11 Å, where Sn had 6 O at 2.06 Å.", "The defect's own relaxation in DD-RSH-CAM gained 1.35 eV at +2, 0.80 eV at +1, 0.02 eV at 0 and 0.02 eV at −1.", "At a charge of −1 the defect can capture a hole from the valence-band top, which frees 2.39 eV. The atoms then move, by 1.7 amu^½ Å in mass-weighted distance, and give 0.99 eV to phonons, so the emission peaks at 1.40 eV. Of that relaxation, 0.29 eV is the correction for the cell's size, mostly for the ions' polarisation beyond it. The motion and its forces are only those within the cell. By the forces that set off that motion, the phonons' mean energy is 62 meV, and so the Huang–Rhys factor is 16. That makes the band 0.58 eV wide at half its height in the cold, and 0.64 eV at 300 K. The two states' parabolas cross 0.49 eV up, which is the classical barrier to capture without light. Any error in DD-RSH-CAM's gap passes into these energies. Stiff modes rule the phonons' mean energy, so the Huang–Rhys factor is a lower bound. This isn't the light of a transition within Mn's own d or f shells, which wasn't calculated. This hybrid's light, as it's calculated here, wasn't checked against measurement.", "Where Mn has a partly filled d or f shell, its levels are less sure, since its starting structures and spins come from semilocal functionals, and a hybrid too can misplace such a shell.", "In the study in r²SCAN, the last hole at a charge of +2 and +1 is bound hardly more deeply, if at all, than one that traps itself in the perfect crystal, which gains 0.19 eV with its self-interaction avoided. So it may belong or pass to the host, and those charges may not be stable. In our tests on oxides of Zn, Cd or main-group metals, DD-RSH-CAM's gap was usually wider than the measured one, in nine of them by 0.7 eV on average. So this gap may be too wide, and levels may lie nearer one edge or both than is given.", "The search can miss holes that are trapped on separate anions, and the hybrid was given a further start for them only where its notes say so, on one choice of atoms. So a state with several holes may lie lower than any here, by some tenths of an eV or more, which would move or add levels on the valence band's side."]}, "run_times": ["HSE06 single point, with a search for lower states, in our DFT code (72 atoms): 282 s on 8 vCPUs (AMD EPYC).", "HSE06 relaxation, with a search for lower states, in our DFT code (72 atoms): 135 s on 8 vCPUs (AMD EPYC).", "HSE06 band edges of the host in our DFT code (6 atoms): 7 s on 16 vCPUs (AMD EPYC).", "HSE06 relaxation of the host's own cell in our DFT code (6 atoms): 16 s on 8 vCPUs (AMD EPYC).", "HSE06 band edges of the host in our DFT code (6 atoms): 15 s on 8 vCPUs (AMD EPYC).", "HSE06 relaxation, with a search for lower states, in our DFT code, 6 runs (72 atoms): 18 to 42 s each on one H200.", "DD-RSH-CAM single point, with a search for lower states, in our DFT code (72 atoms): 334 s on 8 vCPUs (AMD EPYC).", "DD-RSH-CAM relaxation, with a search for lower states, in our DFT code (72 atoms): 217 s on 8 vCPUs (AMD EPYC).", "DD-RSH-CAM band edges of the host in our DFT code (6 atoms): 11 s on 16 vCPUs (AMD EPYC).", "DD-RSH-CAM relaxation of the host's own cell in our DFT code (6 atoms): 16 s on 8 vCPUs (AMD EPYC).", "DD-RSH-CAM band edges of the host in our DFT code (6 atoms): 15 s on 8 vCPUs (AMD EPYC).", "DD-RSH-CAM relaxation, with a search for lower states, in our DFT code, 6 runs (72 atoms): 39 to 76 s each on one H200.", "HSE06 single point, with a search for lower states, in our DFT code (72 atoms): 14 s on one H200.", "DD-RSH-CAM single point, with a search for lower states, in our DFT code (72 atoms): 32 s on one H200.", "HSE06 single point of a reference in our DFT code, 2 runs (2 to 29 atoms): 22 to 1,838 s each on 8 vCPUs (AMD EPYC).", "r²SCAN single point, with a search for lower states, in our DFT code, 2 runs (72 atoms): 32 to 102 s each on 8 vCPUs (AMD EPYC).", "r²SCAN single point of a reference in our DFT code, 2 runs (2 to 29 atoms): 3 to 104 s each on 8 vCPUs (AMD EPYC)."]}